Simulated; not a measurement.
{"fragment": "N", "formula": "N", "covered_by": "C*, 4 in the cell, or 3.9 a nm²", "face": "Ir(111)", "about": "Part of a network of reactions for the thermal atomic layer deposition of Ir on itself. The slab was cut from the crystal at rev-vdW-DF2's lattice (a = 3.859 Å), and is 11.1 Å thick, with its lowest 67% of atoms held. In rev-vdW-DF2's tests of this slab with Cl, CO and an adatom, a finer k-mesh than the energies' moved an energy of adsorption by up to 0.02 eV (1.0%), a wider cell (where the site was the same) by 0.05 eV (2.3%), and more held layers by 0.06 eV (2.9%), where the percentages are of those energies' mean size.", "method": "Plane-wave PAW DFT in our DFT code. rev-vdW-DF2 made the structures and vibrations, from starts that learned potentials proposed, and r²SCAN+rVV10, optB88-vdW and RPBE are single points on those structures. optB88-vdW is close kin to rev-vdW-DF2, so their agreement shows little. RPBE has no dispersion, so it binds large fragments too weakly, to the slab and to each other. A star marks what is adsorbed. Energies are electronic, with no zero-point energy unless they say so. PET-MAD ran with D3 dispersion. The slab is Ir96, with its lowest 64 atoms held, in a cell of 1.03 nm² by 25 Å, with a dipole correction. Its k-mesh is 2×2 shifted for structures and 3×3 shifted for energies, which are extrapolated from a Gaussian smearing of 0.2 eV. Each energy had a search for lower electronic states. rev-vdW-DF2's also tested for a magnet, and the other methods have spin only where it found one. In a bond or a structure the slab's atoms are marked (s) and the layer's (l), and z is from the slab's highest atom under the layer alone. Atoms count as bonded within 1.22 times the sum of their covalent radii plus 0.1 Å, and hollows of different stacking aren't told apart. Wavenumbers are with the slab held still, so by the reduced mass the stretch of a bond to one of its atoms is too low, by up to about half where that atom is much the lighter. The layer is held still too, so the stretch of a heavy atom's bond to one of its light atoms can be several times too low. The layer's copies are spectators, and whatever the equation names is added to them. Every structure has that same count, which stay whole on the slab but are arranged anew, and its energy is taken against the layer alone, as its own search arranged it, which needn't be the lowest way. What is added can squeeze the spectators into the rest of a small cell, which can cost more than on a wide face at this coverage. Only a metal atom that is added, bare or in a complex, may bond to spectators, and not if one of its ligands is their like. Any other bond to one counts as another species, and so as another step. Whether such a layer would form, or last at a process's temperature, isn't tested here.", "the_layer_alone_in_rev-vdW-DF2": {"copies_by_their_bonds": {"C to 3 Ir": 4}}, "known_errors": ["Against 9 binding energies of H, O and small molecules on Ru, Rh and Ir, derived from measurements, the mean absolute error was 0.33 eV (29% of the mean size) in rev-vdW-DF2, 0.49 (43%) in r²SCAN+rVV10, 0.33 (29%) in optB88-vdW and 0.29 (25%) in RPBE. In rev-vdW-DF2, all of them were too strong. RPBE's error is mostly that of NH₃ and two alkanes, which it binds too weakly or not at all. In rev-vdW-DF2, 7 differences between them of over 0.2 eV (0.61 on average) were 25% off, and 100% had the right sign. So rev-vdW-DF2 missed our pass mark (0.2 eV and 25%, with differences under 50% off and 85% right in sign). Trends between faces are barely tested. No measured case had a halogen, a precursor or a large ligand, or was on Mo or a compound.", "That check is of clean faces. Among spectators only two values were checked, water's binding among O on Ru and CO's barrier to burning among O on Rh (with 0.44 of a layer, against the measured 0.5), and the mean absolute error was 0.18 eV (20% of the mean size) in rev-vdW-DF2, 0.33 (37%) in r²SCAN+rVV10, 0.18 (21%) in optB88-vdW and 0.27 (30%) in RPBE. These are too few for a pass.", "A lower arrangement may exist. A fragment that is no step's reactant has seldom had such a start.", "Of 161 random states and tops on covered faces, a search twice as long from another seed found one lower by over 0.1 eV for 29 (18%), by 1.12 eV at most, and only a higher one for 25. It found one for 1 of the 2 that had none.", "In 14 random cases with no spin in the narrower cells, VASP's r²SCAN+rVV10 gave the saddles' heights over their two ends within 0.008 eV of this program's on average (1.0% of their mean size), and 0.04 eV at worst."], "search": "The learned potential PET-MAD relaxed 56 starts, and then 32 changes to the lowest. Another learned potential relaxed the lowest again. DFT relaxed 3 of the proposed structures.", "reaction": "NH3(g) → N* + 1.5 H2(g)", "its_energy_eV": {"covered": {"rev-vdW-DF2": 1.06, "r²SCAN+rVV10": 1.14, "optB88-vdW": 1.05, "RPBE": 1.42, "range": "0.37 eV, 32% of their mean size (0.09 eV without RPBE)", "signs": "agree"}, "clean": {"rev-vdW-DF2": 0.49, "r²SCAN+rVV10": 0.52, "optB88-vdW": 0.51, "RPBE": 0.91}}, "rise_from_the_clean_face_eV": {"rev-vdW-DF2": 0.56, "r²SCAN+rVV10": 0.62, "optB88-vdW": 0.54, "RPBE": 0.52, "range": "0.10 eV, 18% of their mean size (0.08 eV without RPBE)", "signs": "agree"}, "in_rev-vdW-DF2": {"bonded": "N to 3 Ir", "bonded_on_the_clean_face": "N to 3 Ir", "bonds_to_the_slab_Å": {"N1–Ir(s)": [1.97, 1.97, 1.97]}, "bader_charge_e": -0.7, "work_function_eV": {"the_layer_alone": 5.92, "with_it": 6.01}, "wavenumbers_cm-1": "421 431 585", "to_the_nearest_spectators_Å": ["N1–C(l) 4.17", "N1–C(l) 4.17", "N1–C(l) 4.18"], "structure_Å": "N1 0.00 0.00 1.22; Ir(s) -0.04 -1.56 0.02; Ir(s) -1.33 0.84 0.03; Ir(s) 1.37 0.75 0.03; C(l) 2.74 -3.14 1.06; C(l) -4.06 -0.91 1.08; C(l) 1.36 3.94 1.05"}, "run_times": ["a search for a fragment's layers with the learned potential PET-MAD (116 atoms): 1,825 s on 16 vCPUs (AMD EPYC).", "anneals by molecular dynamics, and relaxations with a learned potential, and not DFT (100 atoms): 67 s on one shared H100.", "relaxations with a learned potential, and not DFT, 2 runs (100 to 101 atoms): 1 s each on one shared H100.", "rev-vdW-DF2 relaxation of a slab in our DFT code, 8 runs (100 to 101 atoms): 61 to 236 s each on 16 vCPUs (AMD EPYC, Intel Xeon).", "rev-vdW-DF2 single point on a slab in our DFT code, with a search for lower electronic states, 4 runs (100 to 101 atoms): 78 to 938 s each on 16 vCPUs (AMD EPYC, Intel Xeon).", "a search for a fragment's poses with the learned potential PET-MAD (97 atoms): 43 s on 16 vCPUs (AMD EPYC).", "a search for a fragment's poses among spectators with the learned potential PET-MAD (101 atoms): 105 s on 16 vCPUs (AMD EPYC).", "r²SCAN+rVV10 single point on a slab in our DFT code, with a search for lower electronic states, 2 runs (100 to 101 atoms): 346 to 496 s each on 16 vCPUs (Intel Xeon).", "optB88-vdW single point on a slab in our DFT code, with a search for lower electronic states, 2 runs (100 to 101 atoms): 85 to 105 s each on 16 vCPUs (AMD EPYC, Intel Xeon).", "RPBE single point on a slab in our DFT code, with a search for lower electronic states, 2 runs (100 to 101 atoms): 63 to 149 s each on 16 vCPUs (Intel Xeon).", "rev-vdW-DF2 force constants of an adsorbate by finite differences in our DFT code (101 atoms): 251 s on 16 vCPUs (Intel Xeon)."]}